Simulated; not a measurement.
{"formula": "SrRuIr2Ga4", "space_group": "R-3m", "property": "optical response and colour of a metal", "method": {"name": "r²SCAN", "program": "dft", "known_error": "In our tests on 21 metals, its reflectance near 633 nm missed the measured one by 4 percentage points in the median, but by 19 to 28 in copper, TiN and AuAl₂, and in an earlier test by 38 in VN."}, "notes": ["The spectrum is that of independent particles, without local fields or spin–orbit coupling. The free electrons' damping isn't calculated, but taken as 0.1 eV. The transitions between bands are smeared by 0.1 eV, and their lifetimes, which would smooth peaks and dips, are left out.", "A reflectance is a flat surface's at normal incidence, and the colour is that of its mirror reflection in daylight. They and ε are means over polarisations. The film is free-standing and has that mean ε, and the sunlight is AM1.5G. The sphere is far smaller than the wavelength, and a value for a range is a mean over photon energy.", "The lowest plasmon is taken as the first energy at which ε₁ rises through zero with an ε₂ under 2, or under 5 if that zero is sharp. The strongest peak of energy loss can lie far higher. Over 8 eV ε₁ often grazes zero, so the plasmon can be many eV wide, and another zero could have counted. Its energy hasn't been tested against measurement."], "structure": {"cell": {"a": 4.212, "c": 27.597}, "sites": [["Sr", "3a", 0, 0, 0], ["Ru", "3b", 0, 0, 0.5], ["Ir", "6c", 0, 0, 0.2333], ["Ga", "6c", 0, 0, 0.1345], ["Ga", "6c", 0, 0, 0.4088]], "relaxed_in": "r²SCAN", "starting_structure": "a calculated one from the Alexandria database"}, "values": {"unscreened_plasma_energy_of_free_electrons_eV": 3.65, "least_unscreened_plasma_energy_over_polarisations_eV": 1.27, "polarisation_of_plasmon_and_onset": "across c", "lowest_plasmon_eV": 16.36, "interband_onset_eV": null, "reflectance_percent": {"450 nm": 48, "550 nm": 48, "633 nm": 50, "650 nm": 51}, "permittivity_at_633_nm": {"ε1": 2.8, "ε2": 17}, "interband_ε2": {"0.5 eV": 14, "0.75 eV": 23, "1 eV": 28, "1.25 eV": 23, "1.5 eV": 22, "2 eV": 17, "3 eV": 12, "5 eV": 5.4}, "colour_CIELAB": {"L*": 75, "a*": 0, "b*": 1, "C*": 1}, "sunlight_absorbed_by_an_opaque_piece_percent": 48, "daylight_through_a_10_nm_film_percent": 27, "width_of_hyperbolic_range_eV": 0.24, "absorption_of_a_small_sphere_in_water_um2_per_um3": {"400 to 700 nm": 16, "700 to 1350 nm": 4.6}, "mean_interband_ε2_from_800_to_2500_nm": 23}, "ground_state": {"method": "r²SCAN", "program": "dft", "energy_above_hull_meV_per_atom": 68, "magnetic_order": "none"}, "notes_on_the_results": {"notes": ["The free electrons' plasma energy is 3.65 eV (4.4 across c and 1.3 along c). The plasmon is given for light polarised across c, where the crystal conducts best. That polarisation's ε₁ first rises through zero at 0.67 eV, but with an ε₂ of 28 that is too damped to count as a plasmon. The lowest zero that is sharp, or has little loss, is the plasmon at 16.36 eV.", "Up to 8 eV, the mean ε₂ of the transitions between bands has a local peak of 31 at 0.9 eV. For light polarised across c, the ε₂ of the transitions between bands is already over 1 at 0.3 eV, the lowest energy that is looked at, so no onset is given. A clear window, in which it stays under 1 just above the plasmon, is looked for only where the plasmon lies under 5 eV.", "At 633 nm, by axis, ε is −1.1 + 17i across c and 11 + 17i along c. Depending on the polarisation, it reflects 52% across c and 46% along c, a contrast of 7 points by the unrounded values.", "Between 0.5 and 5 eV, a small sphere of it in water absorbs with its most prominent peak at 4.48 eV, where its cross-section for each volume is 55 μm² per μm³ and ε is −0.38 + 5.7i for the polarisation that absorbs most. The sphere's plasmon needs ε₁ near −3.5 and a small ε₂.", "From 0.3 eV, the lowest energy that is looked at, to 0.54 eV the crystal is hyperbolic: ε₁ is negative for one polarisation and positive for another, and in both larger in size than ε₂. The loss matters least at 0.34 eV, where ε is −104 + 66i across c and 12 + 7.3i along c. Its upper end is set by the negative ε₁, and just beyond it ε is −26 + 27i across c."]}, "run_times": {"this_property": ["r²SCAN single point with independent-particle optics (8 atoms, 400 k-points, 119 bands, k·p interpolation between the k-points): 78 s on 4 vCPUs (AMD EPYC)."]}}